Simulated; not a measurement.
{"formula": "Li2TiS3", "space_group": "C2/m", "property": "elastic stiffness", "method": {"name": "r²SCAN, from the stresses under strains of about 1% with the atoms relaxed, at 0 K", "program": "dft", "known_error": "In our tests of r²SCAN on semiconductors and insulators without moments, the bulk modulus was typically 6% from the measured one (167 crystals), and the shear modulus 4%, mostly too high (57)."}, "notes": ["The constants are the independent ones, in Voigt's notation, with x along a and y in the plane of a and b.", "The first three moduli are a polycrystal's, as Hill's means of Reuss's and Voigt's bounds, and they give the sound speeds and the Debye temperature. The hydrostatic bulk modulus is a single crystal's, in the limit of zero pressure. The minimum conductivity is Cahill's estimate of what vibrations alone would carry in the same solid fully disordered, at high temperature, and isn't the crystal's.", "An elastically stable crystal can still have unstable vibrations."], "structure": {"cell": {"a": 6.175, "b": 10.696, "c": 6.315, "beta": 109.22}, "sites": [["Li", "2a", 0, 0, 0], ["Li", "2d", 0, 0.5, 0.5], ["Li", "4g", 0, 0.3371, 0], ["Ti", "4h", 0, 0.1679, 0.5], ["S", "4i", 0.2254, 0, 0.7343], ["S", "8j", 0.2455, 0.1764, 0.2673]], "relaxed_in": "r²SCAN", "starting_structure": "a calculated one from the Alexandria database"}, "values": {"bulk_modulus_GPa": 54.1, "shear_modulus_GPa": 37.1, "young_modulus_GPa": 90.6, "poisson_ratio": 0.22, "elastically_stable": true, "elastic_constants_GPa": {"C11": 119, "C12": 30.7, "C13": 23.1, "C22": 120, "C23": 23.9, "C33": 96.6, "C44": 29.6, "C55": 30.2, "C66": 43.1, "C15": 2.4, "C25": 1.9, "C35": 0.9, "C46": 0.5}, "density_g_per_cm3": 2.66, "hydrostatic_bulk_modulus_GPa": 53.6, "bulk_modulus_bounds_GPa": [53.6, 54.5], "shear_modulus_bounds_GPa": [36.5, 37.7], "universal_anisotropy_index": 0.19, "bulk_over_shear_modulus": 1.46, "young_moduli_along_x_y_z_GPa": [108, 108, 89.2], "linear_compressibilities_along_x_y_z_per_TPa": [5.54, 5.42, 7.7], "longitudinal_sound_speed_km_per_s": 6.23, "transverse_sound_speed_km_per_s": 3.73, "mean_sound_speed_km_per_s": 4.13, "debye_temperature_K": 484, "minimum_lattice_thermal_conductivity_W_per_m_K": 1.2}, "ground_state": {"method": "r²SCAN", "program": "dft", "energy_above_hull_meV_per_atom": 0, "magnetic_order": "none"}, "notes_on_the_results": {"notes": ["The remaining notes are on the crystal's structure and ground state.", "At its size, the gap in r²SCAN is typically 20 to 40% too narrow, by our tests, and can be under half the real one."]}, "run_times": {"this_property": ["r²SCAN relaxation in a fixed cell for the elastic constants, 9 runs (12 atoms, 96 k-points): from 8 s (2 steps) to 20 s (8 steps) on 16 vCPUs (Intel Xeon), summing to 1.8 min."]}}